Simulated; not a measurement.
{"formula": "La4Si2O7Se3", "space_group": "I4_1/amd", "property": "elastic stiffness", "method": {"name": "r²SCAN, from the stresses under strains of about 1% with the atoms relaxed, at 0 K", "program": "dft", "known_error": "In our tests of r²SCAN on semiconductors and insulators without moments, the bulk modulus was typically 6% from the measured one (167 crystals), and the shear modulus 4%, mostly too high (57)."}, "notes": ["The constants are the independent ones, in Voigt's notation, with x along a and y in the plane of a and b.", "The first three moduli are a polycrystal's, as Hill's means of Reuss's and Voigt's bounds, and they give the sound speeds and the Debye temperature. The hydrostatic bulk modulus is a single crystal's, in the limit of zero pressure. The minimum conductivity is Cahill's estimate of what vibrations alone would carry in the same solid fully disordered, at high temperature, and isn't the crystal's.", "An elastically stable crystal can still have unstable vibrations.", "The remaining notes are on the crystal's structure and ground state.", "The gap in r²SCAN is typically 20 to 30% too narrow, by our tests."], "structure": {"origin_choice": 2, "cell": {"a": 12.307, "c": 14.75}, "sites": [["La", "16g", 0.1719, 0.4219, 0.875], ["La", "16h", 0, 0.0094, 0.3343], ["Si", "16h", 0, 0.1266, 0.0944], ["O", "8e", 0, 0.25, 0.1376], ["O", "16h", 0, 0.0274, 0.1698], ["O", "32i", 0.1155, 0.1098, 0.0421], ["Se", "4a", 0, 0.75, 0.125], ["Se", "4b", 0, 0.25, 0.375], ["Se", "16f", 0.3529, 0, 0]], "relaxed_in": "r²SCAN", "starting_structure": "a calculated one from the Materials Project"}, "values": {"bulk_modulus_GPa": 105, "shear_modulus_GPa": 47.0, "young_modulus_GPa": 123, "poisson_ratio": 0.31, "elastically_stable": true, "elastic_constants_GPa": {"C11": 185, "C12": 71.1, "C13": 66.0, "C33": 174, "C44": 36.8, "C66": 52.7}, "density_g_per_cm3": 5.71, "hydrostatic_bulk_modulus_GPa": 105, "bulk_modulus_bounds_GPa": [105, 106], "shear_modulus_bounds_GPa": [46.0, 48.0], "universal_anisotropy_index": 0.21, "bulk_over_shear_modulus": 2.24, "young_moduli_along_x_y_z_GPa": [147, 147, 140], "linear_compressibilities_along_x_y_z_per_TPa": [3.01, 3.01, 3.47], "longitudinal_sound_speed_km_per_s": 5.42, "transverse_sound_speed_km_per_s": 2.87, "mean_sound_speed_km_per_s": 3.21, "debye_temperature_K": 368, "minimum_lattice_thermal_conductivity_W_per_m_K": 0.92}, "measured": ["Measured: density 5.753 g/cm³ (tetragonal, calculated from X-ray cell)."], "ground_state": {"method": "r²SCAN", "program": "dft", "energy_above_hull_meV_per_atom": 0, "magnetic_order": "none"}, "run_times": {"this_property": ["r²SCAN relaxation in a fixed cell for the elastic constants, 5 runs (64 atoms, 16 k-points): from 20 s (2 steps) to 79 s (6 steps) on 16 vCPUs (AMD EPYC), summing to 4.9 min."]}}